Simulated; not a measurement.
{"formula": "Ga4Sb3As", "space_group": "P-43m", "property": "Pockels effect", "method": {"name": "r²SCAN perturbation theory for χ⁽²⁾, the Raman tensors and the Born charges, and r²SCAN+rVV10 finite displacements for the vibrations at Γ, in a clamped cell at 0 K and at low optical frequency", "program": "The DFT code, with our own scripts for combining those by Veithen, Gonze and Ghosez's formula", "known_error": "The error of these figures isn't known, since our tests against measurement counted no such run."}, "notes": ["A direction in square brackets is a lattice vector's.", "The remaining notes are on the crystal's structure and ground state.", "With spin–orbit coupling a gap in r²SCAN+rVV10 is usually too narrow, so it needn't be nearer the real one than the gap without."], "caution": "Some of these results are doubtful; see the notes after them.", "values": {"largest_r_pm_per_V": null, "largest_n3r_pm_per_V": null, "largest_n3r_over_the_permittivity_along_the_field_pm_per_V": null}, "structure": {"cell": {"a": 5.993}, "sites": [["Ga", "4e", 0.241, 0.241, 0.241], ["Sb", "3c", 0, 0.5, 0.5], ["As", "1a", 0, 0, 0]], "relaxed_in": "r²SCAN+rVV10", "starting_structure": "an ordered model of a disordered alloy, made by putting other elements into a structure from the Materials Project or the Crystallography Open Database and relaxing it with the learned potential PET-OMat"}, "ground_state": {"method": "r²SCAN+rVV10", "program": "dft", "energy_above_hull_meV_per_atom": 24, "magnetic_order": "none"}, "notes_on_the_results": {"notes": ["This run failed a check, so its figures are only in these notes, as calculated, and aren't given as values. In r²SCAN+rVV10 the gap is only 0.12 eV, which is too small for us to rely on a response of third order. In r²SCAN+rVV10 the least direct gap is only 0.36 eV, which is too small for us to rely on a response of third order.", "The electrons' response keeps r²SCAN's own gap, which is about 0.1 eV on its k-mesh, though a mesh can miss the band edges. The cell is clamped, as above its acoustic resonances, so the part that a piezoelectric strain adds is left out.", "r in pm/V, with its electrons' and its ions' parts in brackets, and x, y and z along a, b and c: r₄₁ = +4.86 (+6.50, −1.64), and symmetry gives the rest.", "The largest coefficient for any polarisation of the light and direction of the field is 5.62 pm/V, for light polarised along [111] and a field along [111]. The clamped permittivity along that field is 16.4.", "Of that coefficient, taken as positive, the electrons give +7.51 pm/V and the ions −1.89. The ions' largest part comes from the vibration at 237 cm⁻¹ (−1.88 pm/V, with its kinetic energy 55% on Ga, 31% on As and 15% on Sb).", "The electrons' refractive index n at low frequency is 3.870. A field E changes the refractive index n by −n³rE/2.", "The product n³r reaches 326 pm/V, for about the same light and field as r.", "The ratio of n³r to the clamped permittivity along the field reaches 19.8 pm/V, for about the same light and field as r.", "Spin–orbit coupling, which this response leaves out, closes the crystal's calculated gap, and if it closes the real one these values don't hold.", "The remaining notes are on the crystal's structure and ground state.", "In r²SCAN+rVV10, a gap as narrow as this crystal's is often half the real one, or less."]}, "run_times": {"this_property": ["r²SCAN DFPT Raman tensors and χ⁽²⁾ with their ground state (8 atoms, 4×4×4 k-mesh, 9×9×9 k-mesh for the density and further k-points of its own for the field's response): 4.1 min on 16 vCPUs (Intel Xeon).", "r²SCAN+rVV10 finite-difference Γ-point phonons with their ground state (8 atoms, 256 k-points): 36 s on 16 vCPUs (AMD EPYC).", "r²SCAN DFPT permittivity and Born charges with their ground state (8 atoms, 256 k-points, 256-point k-mesh for the density and further k-points of its own for the field's response): 31 s on 16 vCPUs (AMD EPYC).", "Together these used 83 vCPU-minutes."]}}